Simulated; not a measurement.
{"material": "amorphous Zr₆₃Ta₂₀La₁₇ oxide", "nominal_atomic_percent": {"La": 5.64, "O": 66.83, "Ta": 6.63, "Zr": 20.9}, "how_its_cells_were_made": "The learned potential PET-MAD-S 1.6 cooled 6 melts of about 98 atoms (starting temperature 3800 to 4200 K) at 83 to 92 K/ps, with its pressure corrected to DFT's, to 45% of their starting temperature, and then to 300 K in a few ps. VASP, in r²SCAN+rVV10 without spin, then relaxed each glass's atoms and volume at 0 K. Springs kept the hot anions from pairing. So fast a quench leaves more disorder than a real glass has, and the composition may really crystallise or unmix.", "cell": "Number 2 of 6. One cell's values scatter about the glass's.", "atoms_in_the_cell": {"La": 6, "O": 66, "Ta": 6, "Zr": 21}, "structure": {"method": "A learned potential's quench, last relaxed in r²SCAN+rVV10 by our DFT code.", "cubic_cell_side_angstrom": 11.003, "positions_angstrom": {"La": [[9.27, 9.55, 3.89], [2.96, 4.57, 3.65], [10.58, 2.42, 3.49], [3.88, 9.6, 0.95], [2.43, 5.73, 9.21], [2.46, 2.22, 6.55]], "O": [[10.8, 4.94, 4.41], [9.88, 7.35, 5.2], [2.84, 6.93, 2.69], [4.07, 7.06, 10.53], [9.68, 7.46, 7.82], [1.93, 1.92, 4.04], [1.83, 8.19, 5.11], [9.04, 4.95, 6.35], [7.55, 8.37, 5.32], [6.25, 3.57, 7.31], [1.06, 3.99, 2.27], [5.58, 9.64, 10.2], [8.04, 7.52, 2.49], [6.31, 6.06, 6.54], [9.67, 4.28, 10.59], [7.08, 9.65, 3.04], [0.84, 6.02, 7.26], [5.94, 1.74, 10.1], [0.33, 1.07, 8.33], [6.99, 10.97, 1.09], [10.44, 3.76, 8.03], [3.04, 9.81, 9.85], [4.93, 0.3, 2.47], [2.68, 10.16, 3.32], [6.77, 0.17, 4.96], [4.24, 6.65, 7.9], [7.02, 5.01, 0.94], [7.85, 5.46, 8.78], [8.24, 2.16, 6.33], [5.04, 8.67, 5.06], [0.04, 9.39, 9.9], [1.26, 3.74, 10.23], [4.18, 0.94, 5.24], [9.02, 7.86, 10.47], [9.88, 1.69, 0.33], [3.93, 2.57, 2.44], [7.21, 8.3, 8.01], [1.89, 4.27, 5.74], [4.41, 4.21, 0.25], [8.67, 2.11, 9.03], [10.82, 9.77, 7.3], [8.39, 10.45, 7.18], [1.57, 9.04, 1.33], [10.97, 2.57, 5.89], [6.57, 2.48, 3.96], [3.57, 4.05, 7.96], [10.41, 0.24, 4.96], [4.76, 9.24, 7.63], [9.47, 9.47, 1.49], [6.65, 7.19, 10.71], [0.01, 7.8, 2.96], [4.54, 3.5, 5.44], [8.96, 4.14, 2.77], [5.34, 5.53, 2.9], [5.83, 0.61, 7.46], [2.98, 0.57, 8.05], [8.71, 0.92, 2.97], [5.49, 8.01, 1.86], [6.63, 2.39, 1.51], [3.85, 6.09, 5.44], [9.89, 6.25, 1.3], [2.06, 8.46, 7.66], [8.25, 10.38, 10.1], [3.72, 1.05, 11.0], [7.57, 5.83, 4.21], [1.05, 6.55, 10.93]], "Ta": [[4.79, 4.9, 6.75], [6.88, 0.66, 2.98], [0.05, 4.51, 6.25], [3.45, 0.91, 3.57], [4.83, 2.43, 0.65], [1.8, 8.33, 3.15]], "Zr": [[5.45, 7.92, 9.13], [6.34, 7.56, 3.73], [7.97, 1.23, 10.8], [8.38, 5.88, 10.66], [9.19, 9.23, 8.73], [8.26, 3.71, 7.82], [6.47, 9.78, 6.49], [10.82, 8.21, 0.61], [6.16, 1.99, 5.95], [5.26, 6.14, 0.9], [0.32, 4.84, 0.68], [1.51, 10.19, 8.67], [10.7, 2.54, 9.69], [8.15, 6.8, 6.59], [6.99, 4.17, 2.88], [7.58, 9.01, 0.91], [9.86, 0.85, 6.72], [0.3, 7.87, 6.62], [3.63, 7.93, 6.3], [4.64, 0.21, 9.15], [9.46, 6.12, 3.38]]}}, "density": {"method": "The volume that VASP's r²SCAN+rVV10 gave after the learned potential's quench.", "known_error": "It was 4% from the measured density (root mean square) in 45 oxide glasses and dense films.", "g_per_cm3": 6.1}, "thermal_conductivity": {"method": "Calculated by the harmonic theory of Allen and Feldman, in r²SCAN+rVV10 without spin, by our plane-wave PAW DFT code. That relaxed the cell's atoms again at its volume, to 0.003 eV/Å, and found its force constants by perturbation theory, at 500 eV and Γ. They were interpolated to 4×4×4 wavevectors, with the long-ranged forces of the Born charges. A mode's diffusivity sums its couplings to the others by the heat flux, and we gave that sum's delta function a Gaussian's standard deviation of 1.1 meV, which is four spacings of the lower half of the modes. The modes have Bose–Einstein statistics, and the structure is frozen at every temperature. Anharmonicity, the long free paths of sound waves, any electrons' heat and a film's interfaces are left out.", "known_error": "It usually reads low, and it failed its check on films. For about 55 bulk oxide glasses at room temperature, it gave a median 0.8 of the measured value, and 0.65 to 1.1 for eight in ten. About a quarter of those were measured as diffusivities, which we multiplied by our own heat capacities. For 19 oxide and nitride films the median was 0.8 too, but that range was 0.5 to 1.6, and it predicted the changes between one laboratory's films no better than assuming none. In–Zn and In–Ga–Zn oxides read 0.45 to 0.75, and no oxide of Hf or Zr could be checked. Other temperatures are nearly unchecked, and the cold values can be much lower still, as Si₃N₄'s was at 100 K.", "at_300_k_w_per_m_k": 0.856, "along_x_y_and_z_at_300_k_w_per_m_k": [0.842, 0.872, 0.853], "by_temperature_w_per_m_k": {"100 K": 0.426, "150 K": 0.594, "200 K": 0.714, "250 K": 0.797, "300 K": 0.856, "400 K": 0.928, "500 K": 0.967, "600 K": 0.99}}, "dielectric_response": {"method": "Perturbation theory in r²SCAN+rVV10 by our DFT code, on a shifted 2×2×2 mesh, with the ions' part from the harmonic modes at Γ. One soft mode can dominate that part in a cell.", "known_error": "These weren't themselves checked against measurements. In 356 oxide cells both constants were a median 2% above those of a method in VASP, whose static constant erred by about 25% against measured oxides. That one was 1.6 to 1.8 times too high for five of nine films with much La or Zr, and only 0.4 to 0.6 of the four highest measured constants, those of Nb₂O₅, SrTa₂O₆, LaLuO₃ and a bismuth borate.", "electronic_dielectric_constant": 4.45, "static_dielectric_constant": 20.8, "mean_born_charges_e": {"La": 4.39, "O": -2.52, "Ta": 5.71, "Zr": 5.05}}, "run_times": ["r²SCAN+rVV10 relaxation, perturbation theory with a field and Allen–Feldman sums in our DFT code (99 atoms): 640 s on 16 vCPUs (AMD EPYC)."]}